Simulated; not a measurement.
{"series": "Ions by the loss of Me from SnMe₃₋ₙ(OH)ₙ, in the gas", "what_changes": "the number of Me ligands that OH replaces, n", "about": "These values are gathered from the members' own records, and the series may have further members that aren't given here. A pair of members is compared in the methods that have both. The methods disagree on it if two put it in opposite orders, each by more than any stated margin, and it's otherwise too close to tell if one is within that margin. Signs are counted likewise. A percentage is null where the mean size is within the margin. Agreement between methods doesn't show that they're right.", "quantities": [{"quantity": "the threshold at 0 K of dissociative attachment, with the electron on what is lost, in eV", "methods_and_checks": ["A threshold is the least energy that an electron has to bring for the parts at rest, with no barrier or resonance calculated, and a negative one means that the step gives out energy. Single points in PySCF, in a triple-zeta basis with diffuse functions (quadruple zeta for CCSD(T)), on ωB97X-D3(BJ) structures, with a shared spin–orbit shift and, unless the value is vertical, zero-point energy. A member may never have been made. Each ion has the lowest form that any start reached. Other isomers weren't searched for, and may lie lower. Thresholds of attachment aren't checked against measurements."], "members": [{"member": "e⁻ + SnMe3 → SnMe2 + CH3⁻", "ωB97M-V": 1.61, "PBE0-D3(BJ)": 1.76, "r²SCAN-D4": 1.74, "B2GP-PLYP-D3(BJ)": 1.62, "CCSD(T)": 1.58}, {"member": "e⁻ + SnMe2(OH) → SnMe(OH) + CH3⁻", "ωB97M-V": 1.21, "PBE0-D3(BJ)": 1.37, "r²SCAN-D4": 1.33, "B2GP-PLYP-D3(BJ)": 1.21, "CCSD(T)": 1.16}, {"member": "e⁻ + SnMe(OH)2 → Sn(OH)2 + CH3⁻", "ωB97M-V": 0.74, "PBE0-D3(BJ)": 0.9, "r²SCAN-D4": 0.87, "B2GP-PLYP-D3(BJ)": 0.73, "CCSD(T)": 0.68}], "agreement": {"margin": 0.05, "all methods": {"on_each_member's_sign": {"agree": 3, "disagree": 0}, "on_each_pair's_order": {"agree": 3, "disagree": 0}}, "PBE0-D3(BJ) against ωB97M-V": {"on_each_member's_sign": {"agree": 3, "disagree": 0}, "on_each_pair's_order": {"agree": 3, "disagree": 0}, "mean_difference": 0.157, "mean_absolute_difference_as_percent_of_the_mean_size": 13.2, "mean_absolute_difference_in_changes_between_members_as_percent_of_their_mean_size": 1.1}, "r²SCAN-D4 against ωB97M-V": {"on_each_member's_sign": {"agree": 3, "disagree": 0}, "on_each_pair's_order": {"agree": 3, "disagree": 0}, "mean_difference": 0.127, "mean_absolute_difference_as_percent_of_the_mean_size": 10.7, "mean_absolute_difference_in_changes_between_members_as_percent_of_their_mean_size": 1.1}, "B2GP-PLYP-D3(BJ) against ωB97M-V": {"on_each_member's_sign": {"agree": 3, "disagree": 0}, "on_each_pair's_order": {"agree": 3, "disagree": 0}, "mean_difference": 0.0, "mean_absolute_difference_as_percent_of_the_mean_size": 0.6, "mean_absolute_difference_in_changes_between_members_as_percent_of_their_mean_size": 2.3}, "CCSD(T) against ωB97M-V": {"on_each_member's_sign": {"agree": 3, "disagree": 0}, "on_each_pair's_order": {"agree": 3, "disagree": 0}, "mean_difference": -0.0467, "mean_absolute_difference_as_percent_of_the_mean_size": 3.9, "mean_absolute_difference_in_changes_between_members_as_percent_of_their_mean_size": 3.4}}}, {"quantity": "the threshold at 0 K of dissociative ionisation, in eV", "methods_and_checks": ["A threshold is the least energy that an electron has to bring for the parts at rest, with no barrier or resonance calculated, and a negative one means that the step gives out energy. Single points in PySCF, in a triple-zeta basis with diffuse functions (quadruple zeta for CCSD(T)), on ωB97X-D3(BJ) structures, with a shared spin–orbit shift and, unless the value is vertical, zero-point energy. A member may never have been made. Each ion has the lowest form that any start reached. Other isomers weren't searched for, and may lie lower. The check that follows covers only the members that are marked as within it. On 16 measured thresholds of dissociative ionisation (of halomethanes, three hydrides and three carbonyls), ωB97M-V is off by a mean of 0.25 eV (2.1%), which passes the limit of 3% that was set beforehand, as do its trends."], "members": [{"member": "e⁻ + SnMe3 → SnMe2⁺ + CH3 + 2 e⁻", "ωB97M-V": 9.32, "PBE0-D3(BJ)": 9.26, "r²SCAN-D4": 9.16, "B2GP-PLYP-D3(BJ)": 9.24, "CCSD(T)": 9.4}, {"member": "e⁻ + SnMe2(OH) → SnMe(OH)⁺ + CH3 + 2 e⁻", "ωB97M-V": 9.5, "PBE0-D3(BJ)": 9.41, "r²SCAN-D4": 9.27, "B2GP-PLYP-D3(BJ)": 9.37, "CCSD(T)": 9.53}, {"member": "e⁻ + SnMe(OH)2 → Sn(OH)2⁺ + CH3 + 2 e⁻", "ωB97M-V": 10.26, "PBE0-D3(BJ)": 10.16, "r²SCAN-D4": 10.01, "B2GP-PLYP-D3(BJ)": 10.18, "CCSD(T)": 10.3}], "agreement": {"margin": 0.05, "all methods": {"on_each_member's_sign": {"agree": 3, "disagree": 0}, "on_each_pair's_order": {"agree": 3, "disagree": 0}}, "PBE0-D3(BJ) against ωB97M-V": {"on_each_member's_sign": {"agree": 3, "disagree": 0}, "on_each_pair's_order": {"agree": 3, "disagree": 0}, "mean_difference": -0.0833, "mean_absolute_difference_as_percent_of_the_mean_size": 0.9, "mean_absolute_difference_in_changes_between_members_as_percent_of_their_mean_size": 4.3}, "r²SCAN-D4 against ωB97M-V": {"on_each_member's_sign": {"agree": 3, "disagree": 0}, "on_each_pair's_order": {"agree": 3, "disagree": 0}, "mean_difference": -0.213, "mean_absolute_difference_as_percent_of_the_mean_size": 2.2, "mean_absolute_difference_in_changes_between_members_as_percent_of_their_mean_size": 9.6}, "B2GP-PLYP-D3(BJ) against ωB97M-V": {"on_each_member's_sign": {"agree": 3, "disagree": 0}, "on_each_pair's_order": {"agree": 3, "disagree": 0}, "mean_difference": -0.0967, "mean_absolute_difference_as_percent_of_the_mean_size": 1.0, "mean_absolute_difference_in_changes_between_members_as_percent_of_their_mean_size": 5.3}, "CCSD(T) against ωB97M-V": {"on_each_member's_sign": {"agree": 3, "disagree": 0}, "on_each_pair's_order": {"agree": 3, "disagree": 0}, "mean_difference": 0.05, "mean_absolute_difference_as_percent_of_the_mean_size": 0.5, "mean_absolute_difference_in_changes_between_members_as_percent_of_their_mean_size": 5.3}}}, {"quantity": "the threshold at 0 K of dissociative attachment, with the electron on what remains, in eV", "methods_and_checks": ["A threshold is the least energy that an electron has to bring for the parts at rest, with no barrier or resonance calculated, and a negative one means that the step gives out energy. Single points in PySCF, in a triple-zeta basis with diffuse functions (quadruple zeta for CCSD(T)), on ωB97X-D3(BJ) structures, with a shared spin–orbit shift and, unless the value is vertical, zero-point energy. A member may never have been made. Each ion has the lowest form that any start reached. Other isomers weren't searched for, and may lie lower. Thresholds of attachment aren't checked against measurements."], "members": [{"member": "e⁻ + SnMe3 → SnMe2⁻ + CH3", "ωB97M-V": 0.95, "PBE0-D3(BJ)": 0.91, "r²SCAN-D4": 0.72, "B2GP-PLYP-D3(BJ)": 0.87, "CCSD(T)": 0.87}, {"member": "e⁻ + SnMe2(OH) → SnMe(OH)⁻ + CH3", "ωB97M-V": 0.68, "PBE0-D3(BJ)": 0.64, "r²SCAN-D4": 0.49, "B2GP-PLYP-D3(BJ)": 0.6, "CCSD(T)": 0.6}, {"member": "e⁻ + SnMe(OH)2 → Sn(OH)2⁻ + CH3", "ωB97M-V": 0.28, "PBE0-D3(BJ)": 0.26, "r²SCAN-D4": 0.14, "B2GP-PLYP-D3(BJ)": 0.2, "CCSD(T)": 0.21}], "agreement": {"margin": 0.05, "all methods": {"on_each_member's_sign": {"agree": 3, "disagree": 0}, "on_each_pair's_order": {"agree": 3, "disagree": 0}}, "PBE0-D3(BJ) against ωB97M-V": {"on_each_member's_sign": {"agree": 3, "disagree": 0}, "on_each_pair's_order": {"agree": 3, "disagree": 0}, "mean_difference": -0.0333, "mean_absolute_difference_as_percent_of_the_mean_size": 5.2, "mean_absolute_difference_in_changes_between_members_as_percent_of_their_mean_size": 3.0}, "r²SCAN-D4 against ωB97M-V": {"on_each_member's_sign": {"agree": 3, "disagree": 0}, "on_each_pair's_order": {"agree": 3, "disagree": 0}, "mean_difference": -0.187, "mean_absolute_difference_as_percent_of_the_mean_size": 29.3, "mean_absolute_difference_in_changes_between_members_as_percent_of_their_mean_size": 13.4}, "B2GP-PLYP-D3(BJ) against ωB97M-V": {"on_each_member's_sign": {"agree": 3, "disagree": 0}, "on_each_pair's_order": {"agree": 3, "disagree": 0}, "mean_difference": -0.08, "mean_absolute_difference_as_percent_of_the_mean_size": 12.6, "mean_absolute_difference_in_changes_between_members_as_percent_of_their_mean_size": 0.0}, "CCSD(T) against ωB97M-V": {"on_each_member's_sign": {"agree": 3, "disagree": 0}, "on_each_pair's_order": {"agree": 3, "disagree": 0}, "mean_difference": -0.0767, "mean_absolute_difference_as_percent_of_the_mean_size": 12.0, "mean_absolute_difference_in_changes_between_members_as_percent_of_their_mean_size": 1.5}}}]}